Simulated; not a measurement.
{"material": "amorphous SiO₂/largely crystalline HfO₂ with an oxide layer of 50% Rb and 50% Zr", "family": "dipole layers between amorphous silica and largely crystalline hafnia", "design": {"dopant": "Rb", "codopant": "Zr", "share": 50}, "added_cations_1e14_per_cm2": {"Rb": 3.63, "Zr": 3.63}, "method": "Learned potentials made this structure. NEP89 quenched the two films, and PET-MAD relaxed them, and then, with every mass set to 25 u, melted the middle of the stack at 5000 K, held it at 3200 K for 4.5 ps, cooled it to 1400 K in 9 ps and then to 100 K, and relaxed it. r²SCAN at 500 eV (PAW, Γ point, dipole correction) then relaxed it for up to 12 steps, towards 0.12 eV/Å. Atoms tagged 0 stayed where the potentials put them, and those tagged 2 moved as one body. The undoped stacks' and crystalline oxides' values were calculated beforehand in the DFT code, with the same PAW files. A threshold shift is the vacuum step of a blank, which is the same stack with a layer of HfO₂, less this stack's.", "check_against_measurements": "This method missed its check: for six elements, differences between mean shifts were 0.32 V off, where 0.25 was allowed and predicting no change gives 0.44. That supports a large change's direction, and not its size. The other quantities are unchecked. No measured shift was compared for Rb. No measured shift was compared for Zr.", "limits": "There is no silicon channel, gate metal or fixed charge, and the layer was put at the interface by hand. The potentials have no explicit long-range electrostatics. PET-MAD's energies favour large dipoles more than r²SCAN's do, so it probably exaggerates differences between layers. The slab's free faces can set its gap. The melt's height is fixed by an assumed volume for each oxide, which the added thickness mostly repeats.", "note": "This is one small glass. Its step scatters from glass to glass by 0.6 to 1.2 V, depending on the layer, so only the mean of many is a prediction. A state's shares are as the DFT code divides it among the atoms, and another division would give other shares.", "zero_of_the_shifts": "The blank only adds HfO₂ to HfO₂, which should shift nothing, yet its vacuum step lies 0.26 ± 0.05 V from that of the stack with no layer, for an unknown cause. So the zero of these shifts is unsure by about that much, and those from the blank were mostly more negative than the measured ones.", "threshold_shift_of_all_cells_V": {"mean": -1.13, "standard_error": 0.084, "cells": 127, "mean_from_the_stack_with_no_layer": -0.869}, "r2SCAN": {"vacuum_step_hafnia_less_silica_eV": 1.315, "slab_gap_eV": 3.35, "highest_filled_state_shares": {"Si": 0.0, "O": 0.95, "Hf": 0.05, "Rb": 0.0, "Zr": 0.0}, "lowest_empty_state_shares": {"Si": 0.24, "O": 0.72, "Hf": 0.0, "Rb": 0.04, "Zr": 0.0}, "threshold_shift_V": -3.457, "largest_force_left_eV_per_angstrom": 0.088, "dopants": {"Rb": {"effective_coordination_number": 6.38, "oxygen_bond_angstrom": 2.965, "share_of_its_oxygens_on_Si": 0.86, "share_of_its_oxygens_on_Hf": 0.14}, "Zr": {"effective_coordination_number": 4.76, "oxygen_bond_angstrom": 2.033, "share_of_its_oxygens_on_Si": 0.67, "share_of_its_oxygens_on_Hf": 0.22}}, "Si_O_Si_bridges": 41, "oxygens_on_one_Si": 14, "O_O_bonds": 0}, "structure_from_the_learned_potentials": {"cell_angstrom": [10.5, 10.5, 29.0], "elements": "Si Si O O O Si O Si Si O O Si O O Si O O O O O O Si O O Si Si Si Si O O O Si O O O O Si O Si O O O O O Si O O O Si O O Si O Si O O Si O O O Si O Si O O O O O Si O Si O Hf O Hf O O O O O O O O O Hf Hf Hf Hf O O O O O O O Hf Hf Hf O O O O O Hf Hf O O O O Hf O Hf O O O Hf O Hf Hf O Hf O O Hf O O O O Hf Hf Hf O Hf O O O O O Hf O Hf O O O O O O Rb O Zr O Zr Zr Rb O O Rb O O Rb Zr O", "tags": "110100111011100001001011010000100110001000000011011111000101111100111011111111111121212121222112112221222221222212122122121212212121112121111222111111111111111111", "positions_angstrom": [[8.462, 6.613, 11.934], [5.761, 7.587, 9.439], [6.332, 1.3, 5.033], [1.938, 5.531, 12.576], [5.314, 8.679, 8.24], [4.929, 1.329, 5.887], [5.719, 3.243, 13.206], [7.981, 3.866, 10.462], [2.569, 5.645, 14.111], [9.841, 3.925, 6.76], [5.507, 8.917, 14.677], [0.852, 10.113, 11.37], [9.159, 2.752, 10.741], [1.359, 10.039, 5.28], [8.41, 9.022, 7.227], [3.289, 8.158, 5.46], [5.456, 6.79, 6.256], [8.482, 5.034, 11.458], [3.045, 9.826, 7.473], [9.927, 9.384, 6.798], [4.539, 6.573, 9.821], [8.284, 3.799, 7.222], [3.954, 4.323, 11.349], [5.068, 10.205, 12.329], [10.483, 0.13, 5.925], [9.749, 8.704, 13.65], [7.74, 1.018, 5.807], [6.879, 6.454, 6.951], [4.402, 2.863, 5.967], [0.426, 1.409, 6.795], [0.522, 1.061, 10.729], [3.821, 6.833, 6.239], [3.861, 0.31, 5.196], [9.349, 3.982, 16.537], [7.594, 5.044, 14.977], [8.003, 7.577, 6.622], [0.567, 2.962, 7.186], [3.082, 6.84, 7.717], [0.249, 2.572, 10.36], [7.867, 2.301, 6.794], [8.279, 9.181, 8.819], [9.19, 0.723, 5.054], [6.716, 6.516, 8.57], [3.444, 5.372, 5.613], [4.472, 10.071, 8.246], [1.948, 3.514, 6.612], [0.18, 9.77, 12.78], [4.251, 0.031, 9.736], [2.856, 9.693, 5.842], [9.663, 7.206, 12.876], [6.443, 3.401, 10.737], [3.488, 5.804, 8.926], [8.801, 7.27, 10.456], [8.354, 5.272, 16.371], [8.104, 3.951, 8.814], [0.556, 2.949, 8.804], [3.469, 4.04, 6.562], [2.475, 10.166, 11.55], [7.447, 10.14, 6.589], [1.31, 5.561, 15.139], [5.094, 3.212, 11.755], [4.202, 1.887, 11.405], [2.373, 4.67, 11.31], [1.248, 3.483, 11.25], [3.98, 4.497, 8.067], [5.157, 0.792, 7.42], [2.2, 5.452, 9.85], [8.229, 9.74, 11.428], [3.982, 0.269, 11.33], [7.414, 4.981, 6.526], [8.955, 8.887, 10.326], [0.113, 9.12, 10.255], [7.646, 6.454, 19.749], [0.123, 8.508, 14.98], [7.647, 1.302, 19.838], [0.841, 5.14, 18.205], [9.384, 0.089, 20.156], [0.461, 7.782, 18.267], [7.64, 7.924, 18.404], [2.415, 0.125, 20.032], [5.968, 5.34, 19.894], [9.459, 2.583, 20.299], [2.402, 9.568, 23.958], [5.89, 7.869, 20.329], [2.399, 2.884, 22.433], [2.429, 3.899, 18.755], [5.899, 8.133, 22.438], [9.338, 9.183, 18.745], [4.15, 6.73, 21.952], [5.848, 2.622, 20.218], [9.401, 9.564, 23.963], [7.649, 9.252, 22.146], [2.399, 1.508, 23.905], [9.415, 7.864, 20.314], [4.02, 2.541, 18.327], [4.152, 0.219, 23.53], [2.387, 9.16, 18.496], [9.552, 3.765, 18.501], [2.4, 6.758, 23.908], [0.65, 9.251, 22.143], [0.653, 6.73, 21.952], [0.733, 2.586, 18.361], [0.65, 4.001, 22.14], [5.9, 2.885, 22.433], [7.651, 0.217, 23.531], [2.398, 4.316, 23.959], [7.648, 6.732, 21.952], [2.422, 5.359, 20.183], [4.149, 1.48, 21.949], [7.65, 5.468, 23.532], [0.652, 1.48, 21.947], [9.4, 2.884, 22.432], [5.742, 3.305, 16.431], [5.901, 4.313, 23.962], [7.651, 10.38, 18.291], [4.15, 5.468, 23.534], [7.651, 1.48, 21.948], [5.961, 9.168, 18.758], [0.651, 5.467, 23.531], [9.4, 6.755, 23.906], [0.66, 1.196, 19.842], [4.15, 4.002, 22.145], [2.433, 7.875, 20.096], [9.4, 8.134, 22.437], [5.898, 0.108, 20.153], [4.153, 9.254, 22.141], [9.4, 1.504, 23.901], [3.598, 4.45, 14.361], [2.401, 8.134, 22.436], [4.146, 1.212, 19.816], [0.651, 0.219, 23.529], [5.276, 6.158, 15.914], [4.212, 6.462, 19.743], [0.607, 10.251, 18.3], [5.899, 9.562, 23.967], [7.704, 2.734, 18.455], [9.401, 4.314, 23.96], [2.393, 2.632, 20.346], [5.829, 3.793, 18.391], [7.516, 5.232, 17.838], [0.662, 6.447, 19.808], [5.901, 1.502, 23.9], [7.651, 4.002, 22.143], [5.897, 6.753, 23.908], [3.215, 7.112, 14.249], [6.163, 8.392, 10.701], [7.065, 6.924, 12.633], [4.519, 1.07, 15.257], [4.063, 5.036, 18.278], [6.581, 8.888, 12.851], [8.261, 9.224, 13.944], [0.668, 7.118, 16.223], [4.321, 7.784, 15.765], [0.183, 6.732, 8.376], [4.2, 10.256, 18.221], [4.496, 7.765, 18.158], [9.965, 3.736, 13.862], [9.37, 5.336, 19.844], [9.25, 6.61, 16.396], [6.979, 0.9, 9.732], [5.624, 4.482, 14.915], [2.43, 8.333, 16.63]]}, "structure_after_r2SCAN": {"cell_angstrom": [10.5, 10.5, 29.0], "elements": "Si Si O O O Si O Si Si O O Si O O Si O O O O O O Si O O Si Si Si Si O O O Si O O O O Si O Si O O O O O Si O O O Si O O Si O Si O O Si O O O Si O Si O O O O O Si O Si O Hf O Hf O O O O O O O O O Hf Hf Hf Hf O O O O O O O Hf Hf Hf O O O O O Hf Hf O O O O Hf O Hf O O O Hf O Hf Hf O Hf O O Hf O O O O Hf Hf Hf O Hf O O O O O Hf O Hf O O O O O O Rb O Zr O Zr Zr Rb O O Rb O O Rb Zr O", "tags": "110100111011100001001011010000100110001000000011011111000101111100111011111111111121212121222112112221222221222212122122121212212121112121111222111111111111111111", "positions_angstrom": [[8.52, 6.58, 11.932], [5.774, 7.594, 9.441], [6.332, 1.3, 5.033], [2.038, 5.507, 12.543], [5.314, 8.679, 8.24], [4.929, 1.329, 5.887], [5.833, 3.163, 13.121], [7.999, 3.839, 10.457], [2.738, 5.588, 14.053], [9.841, 3.925, 6.76], [5.65, 8.899, 14.666], [0.891, 10.068, 11.333], [9.185, 2.726, 10.719], [1.359, 10.039, 5.28], [8.41, 9.022, 7.227], [3.289, 8.158, 5.46], [5.456, 6.79, 6.256], [8.508, 5.012, 11.43], [3.045, 9.826, 7.473], [9.927, 9.384, 6.798], [4.539, 6.595, 9.819], [8.284, 3.799, 7.222], [4.002, 4.277, 11.266], [5.123, 10.175, 12.31], [10.483, 0.13, 5.925], [9.864, 8.612, 13.655], [7.74, 1.018, 5.807], [6.879, 6.454, 6.951], [4.402, 2.863, 5.967], [0.426, 1.409, 6.795], [0.556, 1.036, 10.73], [3.821, 6.833, 6.239], [3.861, 0.31, 5.196], [9.53, 3.882, 16.446], [7.777, 4.942, 14.874], [8.003, 7.577, 6.622], [0.567, 2.962, 7.186], [3.082, 6.84, 7.717], [0.274, 2.546, 10.359], [7.867, 2.301, 6.794], [8.279, 9.181, 8.819], [9.19, 0.723, 5.054], [6.716, 6.516, 8.57], [3.444, 5.372, 5.613], [4.472, 10.071, 8.246], [1.948, 3.514, 6.612], [0.249, 9.684, 12.739], [4.269, 0.023, 9.733], [2.856, 9.693, 5.842], [9.752, 7.137, 12.847], [6.456, 3.372, 10.672], [3.502, 5.807, 8.925], [8.832, 7.265, 10.456], [8.529, 5.168, 16.282], [8.104, 3.951, 8.814], [0.556, 2.949, 8.804], [3.469, 4.04, 6.562], [2.511, 10.116, 11.514], [7.447, 10.14, 6.589], [1.499, 5.465, 15.094], [5.129, 3.167, 11.711], [4.212, 1.853, 11.4], [2.421, 4.636, 11.28], [1.291, 3.454, 11.229], [3.98, 4.497, 8.067], [5.157, 0.792, 7.42], [2.215, 5.44, 9.838], [8.285, 9.754, 11.416], [4.015, 0.233, 11.337], [7.414, 4.981, 6.526], [8.98, 8.879, 10.316], [0.138, 9.108, 10.2], [7.858, 6.319, 19.655], [0.282, 8.43, 14.95], [7.875, 1.167, 19.73], [1.073, 5.025, 18.089], [9.612, -0.056, 20.058], [0.69, 7.656, 18.198], [7.869, 7.797, 18.317], [2.642, -0.036, 19.936], [6.188, 5.187, 19.808], [9.7, 2.432, 20.174], [2.636, 9.4, 23.852], [6.109, 7.716, 20.21], [2.634, 2.715, 22.327], [2.659, 3.766, 18.658], [6.133, 7.964, 22.332], [9.56, 9.052, 18.656], [4.384, 6.561, 21.846], [6.072, 2.464, 20.104], [9.636, 9.396, 23.857], [7.884, 9.083, 22.04], [2.633, 1.339, 23.799], [9.647, 7.709, 20.208], [4.248, 2.402, 18.22], [4.386, 0.05, 23.424], [2.604, 9.02, 18.433], [9.793, 3.626, 18.4], [2.634, 6.59, 23.802], [0.884, 9.083, 22.036], [0.887, 6.562, 21.845], [0.971, 2.452, 18.241], [0.884, 3.833, 22.034], [6.134, 2.716, 22.327], [7.885, 0.049, 23.425], [2.632, 4.148, 23.853], [7.883, 6.563, 21.846], [2.643, 5.197, 20.089], [4.383, 1.312, 21.843], [7.885, 5.299, 23.425], [0.887, 1.311, 21.841], [9.635, 2.715, 22.326], [5.942, 3.211, 16.326], [6.136, 4.144, 23.856], [7.878, 10.259, 18.191], [4.384, 5.299, 23.427], [7.886, 1.311, 21.842], [6.192, 9.036, 18.658], [0.885, 5.299, 23.424], [9.635, 6.586, 23.799], [0.891, 1.056, 19.737], [4.385, 3.834, 22.038], [2.663, 7.711, 20.0], [9.635, 7.965, 22.331], [6.124, -0.044, 20.045], [4.388, 9.086, 22.035], [9.634, 1.335, 23.795], [3.759, 4.376, 14.245], [2.636, 7.966, 22.329], [4.372, 1.067, 19.716], [0.885, 0.05, 23.423], [5.453, 6.075, 15.797], [4.435, 6.314, 19.65], [0.835, 10.125, 18.196], [6.134, 9.393, 23.861], [7.932, 2.623, 18.358], [9.635, 4.146, 23.854], [2.624, 2.468, 20.228], [6.053, 3.665, 18.313], [7.669, 5.135, 17.72], [0.882, 6.298, 19.721], [6.136, 1.334, 23.794], [7.885, 3.834, 22.037], [6.132, 6.585, 23.802], [3.404, 7.045, 14.165], [6.22, 8.377, 10.697], [7.132, 6.916, 12.633], [4.519, 1.027, 15.416], [4.286, 4.912, 18.175], [6.665, 8.876, 12.886], [8.38, 9.152, 13.939], [0.843, 7.004, 16.184], [4.484, 7.698, 15.728], [0.19, 6.698, 8.427], [4.414, 10.122, 18.11], [4.704, 7.633, 18.049], [10.148, 3.569, 13.867], [9.583, 5.192, 19.715], [9.426, 6.504, 16.303], [6.974, 0.86, 9.787], [5.802, 4.393, 14.832], [2.605, 8.219, 16.54]]}, "run_times": ["melt and quench of 2 cells with the learned potential PET-MAD, 64 runs (162 atoms): 2,123 to 4,220 s each on 4 vCPUs (AMD EPYC, Intel Xeon).", "r²SCAN relaxation, 127 runs (162 atoms): 100 to 1,238 s each on 16 vCPUs (AMD EPYC, Intel Xeon).", "HSE06 single point, 4 runs (162 atoms): 411 to 592 s each on 16 vCPUs (AMD EPYC)."]}